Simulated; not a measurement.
{"material": "β-Al₀.₂₅In₀.₂₅Ga₁.₅O₃/β-Al₀.₂₅Ga₁.₇₅O₃ on β-Al₀.₂₅Ga₁.₇₅O₃(010)", "family": "junctions of β-Ga₂O₃'s alloys", "design": {"substrate": "beta-Al0.25Ga1.75O3", "face": "010", "first": "beta-Al0.25In0.25Ga1.5O3", "second": "beta-Al0.25Ga1.75O3"}, "junction": "β-Al₀.₂₅In₀.₂₅Ga₁.₅O₃/β-Al₀.₂₅Ga₁.₇₅O₃ on β-Al₀.₂₅Ga₁.₇₅O₃(010)", "structure": "β-gallia", "substrate": "β-Al₀.₂₅Ga₁.₇₅O₃", "face": "(010)", "method": {"program": "dft", "version": "0.2.0 for most permittivities and relaxations of superlattices", "settings": "PAW at 520 eV. Each layer is relaxed in r²SCAN as a strained bulk crystal. Its band edges are those of a dielectric-dependent hybrid, which is PBE0 with its share of exact exchange set once to the inverse of the layer's electronic permittivity in r²SCAN. r²SCAN adds the shifts from a finer k-mesh and from spin–orbit coupling. The potentials at the atoms of an r²SCAN superlattice line up the two layers, whose middles are held while the interfaces relax, and the barriers are the mean of its two interfaces'."}, "check_against_measurements": {"summary": "The barrier for electrons was compared with 10 measured junctions of β-(Al,Ga)₂O₃ on β-Ga₂O₃ (Bhuiyan et al., 2020, 2021 and 2023; Wakabayashi et al., 2018), each a valence offset from photoemission plus measured gaps, with up to 52% Al, which was rounded to eighths. Its mean error was 0.07 eV in a value and 0.12 eV in a change between two junctions, but nine of the ten come from one laboratory and are uncertain by 0.15 to 0.2 eV, and four are on (100), which isn't offered here since its calculated value depends by up to 0.2 eV on where the alloy's cell is cut. The barrier for holes, on which the type of alignment rests, failed its check, and the face's effect, alloys with In or more Al, other substrates and the gaps are unchecked.", "properties": {"barrier for electrons": {"bar": "met", "least_change_taken_as_resolved": "0.2 eV"}}, "failed": {"barrier for holes": "an error in a change of 0.133 eV, against a bar of 0.06 and 0.125 for predicting no change"}}, "warnings": "An alloy is one small ordered cell, the interfaces are undoped, and the atoms don't vibrate. Whether a layer could be grown, or would relax its strain, separate or take another structure, is untested.", "definitions": "The barrier for electrons is the second layer's conduction edge less the first's, and that for holes is the first's valence edge less the second's. Of the four methods, the last is the result, and the only one that the check against measurements speaks of. The substrate only sets the lattice in the plane. Strain is positive under tension, against a lattice that in an alloy is interpolated linearly between calculated ones.", "barriers_from_the_first_layer_into_the_second_eV": {"r²SCAN": {"electrons": 0.228, "holes": -0.005}, "HSE06": {"electrons": 0.243, "holes": 0.002}, "dielectric-dependent hybrid": {"electrons": 0.254, "holes": 0.017}, "that hybrid with spin–orbit coupling": {"electrons": 0.254, "holes": 0.017}}, "calculated_alignment": "between straddling and staggered, as one barrier is under 0.1 eV", "layers": [{"material": "β-Al₀.₂₅In₀.₂₅Ga₁.₅O₃", "is_an_ordered_model_of_an_alloy": true, "strains_along_the_cell_vectors_in_the_plane_percent": [-0.91, -1.47], "principal_strains_in_the_plane_percent": [-1.81, -0.77], "strain_along_the_growth_percent": 0.75, "mean_bonds_A": {"In–O": 2.127, "Ga–O": 2.0, "Al–O": 1.946, "Ga–O in tetrahedra": 1.839}, "electronic_permittivity_r2scan": 3.69, "share_of_exact_exchange": 0.271, "orbitals_of_the_edges_r2scan": {"valence": {"O 2p": 0.985, "Ga 3d": 0.011}, "conduction": {"O 2s": 0.307, "O 2p": 0.038, "In 5s": 0.118, "Ga 4s": 0.487, "Ga 4p": 0.01, "Al 3s": 0.038}}, "gap_eV": {"r²SCAN": 2.987, "HSE06": 4.106, "dielectric-dependent hybrid": 5.038, "that hybrid with spin–orbit coupling": 5.039}, "structure_before_relaxing_A": {"symbols": ["O", "O", "O", "O", "O", "O", "O", "O", "O", "O", "O", "O", "In", "Ga", "Ga", "Al", "Ga", "Ga", "Ga", "Ga"], "cell": [[5.785, 0.0, 0.0], [-2.9179, 11.843862, 0.0], [0.0, 0.0, 3.094023]], "positions": [[0.154896, 1.954237, 0.0], [2.752158, 2.048988, 0.0], [0.039466, 5.874555, 0.0], [2.827633, 5.969306, 0.0], [0.114941, 9.794874, 0.0], [2.712203, 9.889625, 0.0], [4.286583, 0.047375, 1.547011], [1.573892, 3.872943, 1.547011], [4.171153, 3.967694, 1.547011], [-1.304054, 7.876168, 1.547011], [1.293208, 7.970919, 1.547011], [-1.419484, 11.796486, 1.547011], [2.976424, 4.026913, 0.0], [-0.109324, 7.816949, 0.0], [1.349626, 1.895018, 1.547011], [1.517474, 9.948844, 1.547011], [4.336464, 1.065948, 0.0], [-1.469364, 10.777914, 0.0], [-0.010414, 4.855983, 1.547011], [2.877514, 6.987878, 1.547011]]}, "structure_after_relaxing_A": {"symbols": ["O", "O", "O", "O", "O", "O", "O", "O", "O", "O", "O", "O", "In", "Ga", "Ga", "Al", "Ga", "Ga", "Ga", "Ga"], "cell": [[5.785, 0.0, 0.0], [-2.9179, 11.843862, 0.0], [0.0, 0.0, 3.093067]], "positions": [[0.105849, 1.81998, 0.0], [2.689978, 1.885743, 0.0], [0.091205, 5.96094, 0.0], [2.87409, 6.164161, 0.0], [0.152513, 9.838419, 0.0], [2.642311, 9.889131, 0.0], [4.281911, -0.0576, 1.546534], [1.48572, 3.80589, 1.546534], [4.348809, 3.938535, 1.546534], [-1.252983, 7.975357, 1.546534], [1.304293, 8.083851, 1.546534], [-1.468505, 11.703979, 1.546534], [2.980587, 4.041826, 0.0], [-0.069466, 7.885078, 0.0], [1.27373, 1.772054, 1.546534], [1.498665, 9.966135, 1.546534], [4.285158, 0.938966, 0.0], [-1.501737, 10.711446, 0.0], [0.04379, 4.955369, 1.546534], [2.90508, 7.159357, 1.546534]]}}, {"material": "β-Al₀.₂₅Ga₁.₇₅O₃", "is_an_ordered_model_of_an_alloy": true, "strains_along_the_cell_vectors_in_the_plane_percent": [0.0, 0.0], "principal_strains_in_the_plane_percent": [0.0, 0.0], "strain_along_the_growth_percent": -0.18, "mean_bonds_A": {"Al–O": 1.942, "Ga–O": 1.993, "Ga–O in tetrahedra": 1.843}, "electronic_permittivity_r2scan": 3.66, "share_of_exact_exchange": 0.273, "orbitals_of_the_edges_r2scan": {"valence": {"O 2p": 0.985, "Ga 4p": 0.005, "Ga 3d": 0.006}, "conduction": {"O 2s": 0.314, "O 2p": 0.026, "Al 3s": 0.039, "Ga 4s": 0.607, "Ga 4p": 0.013}}, "gap_eV": {"r²SCAN": 3.211, "HSE06": 4.351, "dielectric-dependent hybrid": 5.309, "that hybrid with spin–orbit coupling": 5.31}, "structure_before_relaxing_A": {"symbols": ["O", "O", "O", "O", "O", "O", "O", "O", "O", "O", "O", "O", "Al", "Ga", "Ga", "Ga", "Ga", "Ga", "Ga", "Ga"], "cell": [[5.785, 0.0, 0.0], [-2.9179, 11.843862, 0.0], [0.0, 0.0, 3.023]], "positions": [[0.154896, 1.954237, 0.0], [2.752158, 2.048988, 0.0], [0.039466, 5.874555, 0.0], [2.827633, 5.969306, 0.0], [0.114941, 9.794874, 0.0], [2.712203, 9.889625, 0.0], [4.286583, 0.047375, 1.5115], [1.573892, 3.872943, 1.5115], [4.171153, 3.967694, 1.5115], [-1.304054, 7.876168, 1.5115], [1.293208, 7.970919, 1.5115], [-1.419484, 11.796486, 1.5115], [2.976424, 4.026913, 0.0], [-0.109324, 7.816949, 0.0], [1.349626, 1.895018, 1.5115], [1.517474, 9.948844, 1.5115], [4.336464, 1.065948, 0.0], [-1.469364, 10.777914, 0.0], [-0.010414, 4.855983, 1.5115], [2.877514, 6.987878, 1.5115]]}, "structure_after_relaxing_A": {"symbols": ["O", "O", "O", "O", "O", "O", "O", "O", "O", "O", "O", "O", "Al", "Ga", "Ga", "Ga", "Ga", "Ga", "Ga", "Ga"], "cell": [[5.785, 0.0, 0.0], [-2.9179, 11.843862, 0.0], [0.0, 0.0, 3.017484]], "positions": [[0.157082, 1.990999, 0.0], [2.77587, 2.116999, 0.0], [0.026928, 5.853687, 0.0], [2.831387, 5.894978, 0.0], [0.114387, 9.785463, 0.0], [2.722528, 9.902598, 0.0], [4.29579, 0.057468, 1.508742], [1.608932, 3.893944, 1.508742], [4.114843, 3.992403, 1.508742], [-1.323788, 7.848258, 1.508742], [1.297678, 7.954128, 1.508742], [-1.413045, 11.827394, 1.508742], [2.962351, 4.040322, 0.0], [-0.109235, 7.778723, 0.0], [1.374997, 1.91109, 1.508742], [1.513877, 9.958215, 1.508742], [4.33982, 1.100389, 0.0], [-1.459147, 10.781283, 0.0], [-0.02691, 4.808947, 1.508742], [2.86665, 6.941329, 1.508742]]}}], "superlattice": {"thicknesses_A": {"β-Al₀.₂₅Ga₁.₇₅O₃": 10.6, "β-Al₀.₂₅In₀.₂₅Ga₁.₅O₃": 10.8}, "atoms_held": [2, 5, 9, 12, 16, 19, 22, 25, 29, 32, 36, 39, 44, 47, 50, 53, 58, 61, 64, 67, 71, 74, 78, 81, 85, 88, 93, 96, 100, 103, 107, 110, 113, 116, 121, 124, 127, 130, 135, 138], "structure_before_relaxing_A": {"symbols": ["O", "O", "O", "O", "O", "O", "O", "O", "O", "O", "O", "O", "O", "O", "O", "O", "O", "O", "O", "O", "O", "O", "O", "O", "O", "O", "O", "O", "O", "O", "O", "O", "O", "O", "O", "O", "O", "O", "O", "O", "O", "O", "Al", "Al", "Al", "Al", "Ga", "Ga", "Ga", "Ga", "Ga", "Ga", "Ga", "Ga", "Ga", "Ga", "Ga", "Ga", "Ga", "Ga", "Ga", "Ga", "Ga", "Ga", "Ga", "Ga", "Ga", "Ga", "Ga", "Ga", "O", "O", "O", "O", "O", "O", "O", "O", "O", "O", "O", "O", "O", "O", "O", "O", "O", "O", "O", "O", "O", "O", "O", "O", "O", "O", "O", "O", "O", "O", "O", "O", "O", "O", "O", "O", "O", "O", "O", "O", "O", "O", "In", "In", "In", "Ga", "Ga", "Ga", "Ga", "Ga", "Ga", "Ga", "Ga", "Al", "Al", "Al", "Ga", "Ga", "Ga", "Ga", "Ga", "Ga", "Ga", "Ga", "Ga", "Ga", "Ga", "Ga", "Ga", "Ga"], "cell": [[5.785, 0.0, 0.0], [-2.9179, 11.843862, 0.0], [0.0, 0.0, 21.386928]], "positions": [[0.157082, 1.990999, 0.0], [0.157082, 1.990999, 3.017484], [0.157082, 1.990999, 6.034968], [0.157082, 1.990999, 9.052452], [2.77587, 2.116999, 3.017484], [2.77587, 2.116999, 6.034968], [2.77587, 2.116999, 9.052452], [0.026928, 5.853687, 0.0], [0.026928, 5.853687, 3.017484], [0.026928, 5.853687, 6.034968], [0.026928, 5.853687, 9.052452], [2.831387, 5.894978, 3.017484], [2.831387, 5.894978, 6.034968], [2.831387, 5.894978, 9.052452], [0.114387, 9.785463, 0.0], [0.114387, 9.785463, 3.017484], [0.114387, 9.785463, 6.034968], [0.114387, 9.785463, 9.052452], [2.722528, 9.902598, 3.017484], [2.722528, 9.902598, 6.034968], [2.722528, 9.902598, 9.052452], [4.29579, 0.057468, 1.508742], [4.29579, 0.057468, 4.526226], [4.29579, 0.057468, 7.54371], [1.608932, 3.893944, 1.508742], [1.608932, 3.893944, 4.526226], [1.608932, 3.893944, 7.54371], [1.608932, 3.893944, 10.561194], [4.114843, 3.992403, 1.508742], [4.114843, 3.992403, 4.526226], [4.114843, 3.992403, 7.54371], [-1.323788, 7.848258, 1.508742], [-1.323788, 7.848258, 4.526226], [-1.323788, 7.848258, 7.54371], [-1.323788, 7.848258, 10.561194], [1.297678, 7.954128, 1.508742], [1.297678, 7.954128, 4.526226], [1.297678, 7.954128, 7.54371], [-1.413045, 11.827394, 1.508742], [-1.413045, 11.827394, 4.526226], [-1.413045, 11.827394, 7.54371], [-1.413045, 11.827394, 10.561194], [2.962351, 4.040322, 0.0], [2.962351, 4.040322, 3.017484], [2.962351, 4.040322, 6.034968], [2.962351, 4.040322, 9.052452], [-0.109235, 7.778723, 3.017484], [-0.109235, 7.778723, 6.034968], [-0.109235, 7.778723, 9.052452], [1.374997, 1.91109, 1.508742], [1.374997, 1.91109, 4.526226], [1.374997, 1.91109, 7.54371], [1.513877, 9.958215, 1.508742], [1.513877, 9.958215, 4.526226], [1.513877, 9.958215, 7.54371], [1.513877, 9.958215, 10.561194], [4.33982, 1.100389, 0.0], [4.33982, 1.100389, 3.017484], [4.33982, 1.100389, 6.034968], [4.33982, 1.100389, 9.052452], [-1.459147, 10.781283, 3.017484], [-1.459147, 10.781283, 6.034968], [-1.459147, 10.781283, 9.052452], [-0.02691, 4.808947, 1.508742], [-0.02691, 4.808947, 4.526226], [-0.02691, 4.808947, 7.54371], [2.86665, 6.941329, 1.508742], [2.86665, 6.941329, 4.526226], [2.86665, 6.941329, 7.54371], [2.86665, 6.941329, 10.561194], [0.105849, 1.81998, 12.107727], [0.105849, 1.81998, 15.200794], [0.105849, 1.81998, 18.293861], [2.689978, 1.885743, 12.107727], [2.689978, 1.885743, 15.200794], [2.689978, 1.885743, 18.293861], [2.689978, 1.885743, -0.0], [0.091205, 5.96094, 12.107727], [0.091205, 5.96094, 15.200794], [0.091205, 5.96094, 18.293861], [2.87409, 6.164161, 12.107727], [2.87409, 6.164161, 15.200794], [2.87409, 6.164161, 18.293861], [2.87409, 6.164161, -0.0], [0.152513, 9.838419, 12.107727], [0.152513, 9.838419, 15.200794], [0.152513, 9.838419, 18.293861], [2.642311, 9.889131, 12.107727], [2.642311, 9.889131, 15.200794], [2.642311, 9.889131, 18.293861], [2.642311, 9.889131, -0.0], [1.364011, 11.786262, 10.561194], [1.364011, 11.786262, 13.654261], [1.364011, 11.786262, 16.747328], [1.364011, 11.786262, 19.840395], [1.48572, 3.80589, 13.654261], [1.48572, 3.80589, 16.747328], [1.48572, 3.80589, 19.840395], [4.348809, 3.938535, 10.561194], [4.348809, 3.938535, 13.654261], [4.348809, 3.938535, 16.747328], [4.348809, 3.938535, 19.840395], [-1.252983, 7.975357, 13.654261], [-1.252983, 7.975357, 16.747328], [-1.252983, 7.975357, 19.840395], [1.304293, 8.083851, 10.561194], [1.304293, 8.083851, 13.654261], [1.304293, 8.083851, 16.747328], [1.304293, 8.083851, 19.840395], [-1.468505, 11.703979, 13.654261], [-1.468505, 11.703979, 16.747328], [-1.468505, 11.703979, 19.840395], [2.980587, 4.041826, 12.107727], [2.980587, 4.041826, 15.200794], [2.980587, 4.041826, 18.293861], [-0.069466, 7.885078, 12.107727], [-0.069466, 7.885078, 15.200794], [-0.069466, 7.885078, 18.293861], [-0.069466, 7.885078, -0.0], [1.27373, 1.772054, 10.561194], [1.27373, 1.772054, 13.654261], [1.27373, 1.772054, 16.747328], [1.27373, 1.772054, 19.840395], [1.498665, 9.966135, 13.654261], [1.498665, 9.966135, 16.747328], [1.498665, 9.966135, 19.840395], [4.285158, 0.938966, 12.107727], [4.285158, 0.938966, 15.200794], [4.285158, 0.938966, 18.293861], [-1.501737, 10.711446, 12.107727], [-1.501737, 10.711446, 15.200794], [-1.501737, 10.711446, 18.293861], [-1.501737, 10.711446, -0.0], [0.04379, 4.955369, 10.561194], [0.04379, 4.955369, 13.654261], [0.04379, 4.955369, 16.747328], [0.04379, 4.955369, 19.840395], [2.90508, 7.159357, 13.654261], [2.90508, 7.159357, 16.747328], [2.90508, 7.159357, 19.840395]]}, "structure_after_relaxing_A": {"symbols": ["O", "O", "O", "O", "O", "O", "O", "O", "O", "O", "O", "O", "O", "O", "O", "O", "O", "O", "O", "O", "O", "O", "O", "O", "O", "O", "O", "O", "O", "O", "O", "O", "O", "O", "O", "O", "O", "O", "O", "O", "O", "O", "Al", "Al", "Al", "Al", "Ga", "Ga", "Ga", "Ga", "Ga", "Ga", "Ga", "Ga", "Ga", "Ga", "Ga", "Ga", "Ga", "Ga", "Ga", "Ga", "Ga", "Ga", "Ga", "Ga", "Ga", "Ga", "Ga", "Ga", "O", "O", "O", "O", "O", "O", "O", "O", "O", "O", "O", "O", "O", "O", "O", "O", "O", "O", "O", "O", "O", "O", "O", "O", "O", "O", "O", "O", "O", "O", "O", "O", "O", "O", "O", "O", "O", "O", "O", "O", "O", "O", "In", "In", "In", "Ga", "Ga", "Ga", "Ga", "Ga", "Ga", "Ga", "Ga", "Al", "Al", "Al", "Ga", "Ga", "Ga", "Ga", "Ga", "Ga", "Ga", "Ga", "Ga", "Ga", "Ga", "Ga", "Ga", "Ga"], "cell": [[5.785, 0.0, 0.0], [-2.9179, 11.843862, 0.0], [0.0, 0.0, 21.386928]], "positions": [[0.151421, 1.899745, -0.025366], [0.163409, 1.971367, 3.001852], [0.157082, 1.990999, 6.034968], [0.161783, 1.915891, 9.054003], [2.77602, 2.112046, 3.00557], [2.77587, 2.116999, 6.034968], [2.767936, 2.088988, 9.044682], [0.055723, 5.915363, 0.006719], [0.027492, 5.862413, 3.01641], [0.026928, 5.853687, 6.034968], [0.053367, 5.912143, 9.026979], [2.825415, 5.902801, 3.005965], [2.831387, 5.894978, 6.034968], [2.839126, 5.92043, 9.07991], [0.128053, 9.802499, -0.073183], [0.115132, 9.7829, 3.009321], [0.114387, 9.785463, 6.034968], [0.119801, 9.795161, 9.051712], [2.71821, 9.906038, 3.002098], [2.722528, 9.902598, 6.034968], [2.717034, 9.878232, 9.07453], [4.286741, 0.041135, 1.492819], [4.29579, 0.057468, 4.526226], [4.295653, 0.050465, 7.540624], [1.6004, 3.889391, 1.497412], [1.608932, 3.893944, 4.526226], [1.606906, 3.894205, 7.537962], [1.559054, 3.851031, 10.435467], [4.11199, 4.016394, 1.529625], [4.114843, 3.992403, 4.526226], [4.117663, 4.002853, 7.512989], [-1.327897, 7.870661, 1.491338], [-1.323788, 7.848258, 4.526226], [-1.329666, 7.860652, 7.540755], [-1.294695, 7.911738, 10.578025], [1.303103, 7.972478, 1.489655], [1.297678, 7.954128, 4.526226], [1.300453, 7.962375, 7.538146], [-1.420244, 11.78891, 1.477913], [-1.413045, 11.827394, 4.526226], [-1.414155, 11.808034, 7.551909], [-1.445046, 11.757519, 10.599872], [2.955189, 4.031778, 0.046608], [2.960554, 4.039732, 3.025655], [2.962351, 4.040322, 6.034968], [2.955169, 4.031536, 8.986907], [-0.111575, 7.79094, 3.011634], [-0.109235, 7.778723, 6.034968], [-0.1052, 7.822047, 9.044168], [1.370402, 1.878396, 1.481895], [1.374997, 1.91109, 4.526226], [1.373132, 1.887611, 7.549781], [1.52763, 9.959634, 1.469958], [1.513877, 9.958215, 4.526226], [1.516964, 9.961325, 7.54851], [1.523539, 9.960854, 10.608893], [4.31606, 1.046905, -0.0466], [4.339321, 1.087378, 3.002897], [4.33982, 1.100389, 6.034968], [4.324253, 1.076155, 9.06388], [-1.458173, 10.778043, 3.010601], [-1.459147, 10.781283, 6.034968], [-1.46765, 10.761256, 9.063246], [-0.027022, 4.83074, 1.498323], [-0.02691, 4.808947, 4.526226], [-0.026238, 4.821885, 7.546016], [2.868248, 6.944793, 1.488917], [2.86665, 6.941329, 4.526226], [2.865376, 6.94525, 7.546001], [2.885583, 7.036995, 10.554328], [0.117616, 1.895778, 12.109773], [0.105849, 1.81998, 15.200794], [0.105047, 1.874704, 18.301825], [2.704484, 1.91241, 12.115023], [2.689978, 1.885743, 15.200794], [2.703207, 1.904617, 18.2893], [2.769713, 2.084866, -0.015516], [0.043173, 5.888309, 12.081665], [0.091205, 5.96094, 15.200794], [0.048627, 5.898793, 18.330856], [2.847563, 6.134368, 12.145375], [2.87409, 6.164161, 15.200794], [2.846074, 6.13561, 18.264893], [2.83255, 5.926416, -0.051024], [0.136926, 9.813307, 12.156908], [0.152513, 9.838419, 15.200794], [0.14403, 9.821709, 18.309099], [2.678547, 9.888589, 12.189855], [2.642311, 9.889131, 15.200794], [2.63877, 9.91233, 18.283369], [2.680476, 9.900939, -0.103644], [1.369614, 11.867397, 10.57165], [1.367, 11.792631, 13.652758], [1.364011, 11.786262, 16.747328], [1.362284, 11.811757, 19.842345], [1.503002, 3.81161, 13.637975], [1.48572, 3.80589, 16.747328], [1.553066, 3.847162, 19.970277], [4.226587, 3.96554, 10.35171], [4.342675, 3.920097, 13.63491], [4.348809, 3.938535, 16.747328], [4.217602, 3.975751, 20.054493], [-1.249256, 7.950051, 13.657133], [-1.252983, 7.975357, 16.747328], [-1.290249, 7.899107, 19.83586], [1.291247, 7.992406, 10.580367], [1.296026, 8.069918, 13.659714], [1.304293, 8.083851, 16.747328], [1.307091, 8.041182, 19.829913], [-1.460923, 11.734242, 13.67085], [-1.468505, 11.703979, 16.747328], [-1.440681, 11.766097, 19.817354], [3.007406, 4.048789, 12.048737], [2.980587, 4.041826, 15.200794], [3.004727, 4.041592, 18.345407], [-0.08627, 7.833346, 12.104421], [-0.069466, 7.885078, 15.200794], [-0.081514, 7.843749, 18.310576], [-0.100934, 7.827076, -0.016833], [1.3299, 1.838729, 10.584354], [1.285391, 1.80358, 13.66605], [1.27373, 1.772054, 16.747328], [1.320585, 1.839107, 19.830986], [1.489315, 9.959379, 13.674413], [1.498665, 9.966135, 16.747328], [1.489094, 9.956389, 19.808713], [4.312587, 0.980996, 12.133862], [4.285158, 0.938966, 15.200794], [4.302198, 0.947614, 18.289341], [-1.481742, 10.736659, 12.134487], [-1.501737, 10.711446, 15.200794], [-1.497948, 10.720141, 18.298851], [-1.481806, 10.749549, -0.043546], [0.010697, 4.872047, 10.528115], [0.043479, 4.936877, 13.658959], [0.04379, 4.955369, 16.747328], [0.006528, 4.877221, 19.887992], [2.900078, 7.157759, 13.662285], [2.90508, 7.159357, 16.747328], [2.877024, 7.045436, 19.858284]]}}, "run_times": ["r²SCAN relaxation of a strained layer in the DFT code, 2 runs (20 atoms): 49 to 72 s each on 16 vCPUs (AMD EPYC, Intel Xeon).", "r²SCAN bands and permittivity of a strained layer in the DFT code, 2 runs (20 atoms): 200 to 204 s each on 16 vCPUs (AMD EPYC, Intel Xeon).", "r²SCAN, HSE06, dielectric-dependent hybrid and spin–orbit levels of a strained layer in the DFT code, 2 runs (20 atoms): 73 to 144 s each on 16 vCPUs (AMD EPYC).", "r²SCAN relaxation of the superlattice (140 atoms): 331 s on 16 vCPUs (AMD EPYC)."]}